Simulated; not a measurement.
{"material": "amorphous SiO₂/largely crystalline HfO₂ with an oxide layer of 50% Mg and 50% Sc, at 10.9×10¹⁴ cations/cm²", "family": "thinner and thicker dipole layers between amorphous silica and largely crystalline hafnia", "design": {"dopant": "Sc", "codopant": "Mg", "share": 50, "cations": 12}, "added_cations_1e14_per_cm2": {"Mg": 5.44, "Sc": 5.44}, "method": "Learned potentials made this structure. NEP89 quenched the two films, and PET-MAD relaxed them, and then, with every mass set to 25 u, melted the middle of the stack at 5000 K, held it at 3200 K for 4.5 ps, cooled it to 1400 K in 9 ps and then to 100 K, and relaxed it. r²SCAN at 500 eV (PAW, Γ point, dipole correction) then relaxed it for up to 12 steps, towards 0.12 eV/Å. Atoms tagged 0 stayed where the potentials put them, and those tagged 2 moved as one body. The undoped stacks' and crystalline oxides' values were calculated beforehand in the DFT code, with the same PAW files. A threshold shift is the vacuum step of a blank, which is the same stack with a layer of HfO₂, less this stack's. The blank's layer has as many cations as this one. What HSE06 adds to the blank is taken from a blank with eight. No cell was tested for whether bonds still join the silica to the hafnia.", "check_against_measurements": "At this dose the method failed its check. With La, Al and Y, mean shifts from the blank were 0.37 V off, where predicting no shift gives 0.29, though the three came out in the measured order. From the stack with no layer, which wasn't the check's zero, they were 0.20 V off. The measured values were interpolated or scaled from other doses, and the other elements and quantities are unchecked at this one. Measured with Mg alone, in other stacks: −0.2 V (Ritzenthaler et al., ICICDT 2015) and −0.5 V (Sato et al., VLSI Symposium 2008), both at unknown doses. Measured with Sc alone, in other stacks: −0.05 V for a whole film of its oxide, with fixed charge taken out (Adachi et al., ECS Transactions 11(4), 157, 2007).", "limits": "There is no silicon channel, gate metal or fixed charge, and the layer was put at the interface by hand. The potentials have no explicit long-range electrostatics. PET-MAD's energies favour large dipoles more than r²SCAN's do, so it probably exaggerates differences between layers. The slab's free faces can set its gap. The melt's height is fixed by an assumed volume for each oxide, which the added thickness mostly repeats.", "note": "This is one small glass. Its step scatters from glass to glass by 0.6 to 1.2 V, depending on the layer, so only the mean of many is a prediction. A state's shares are as the DFT code divides it among the atoms, and another division would give other shares.", "zero_of_the_shifts": "The blank only adds HfO₂ to HfO₂, which should shift nothing, yet its vacuum step lies 0.41 ± 0.05 V from that of the stack with no layer, for an unknown cause. So the zero of these shifts is unsure by about that much, and those from the blank were mostly more negative than the measured ones.", "threshold_shift_of_all_cells_V": {"mean": -0.558, "standard_error": 0.078, "cells": 127, "mean_from_the_stack_with_no_layer": -0.146}, "r2SCAN": {"vacuum_step_hafnia_less_silica_eV": 0.143, "slab_gap_eV": 3.666, "highest_filled_state_shares": {"Si": 0.0, "O": 0.96, "Hf": 0.04, "Mg": 0.0, "Sc": 0.0}, "lowest_empty_state_shares": {"Si": 0.06, "O": 0.47, "Hf": 0.04, "Mg": 0.1, "Sc": 0.34}, "threshold_shift_V": -2.114, "largest_force_left_eV_per_angstrom": 0.083, "dopants": {"Mg": {"effective_coordination_number": 3.94, "oxygen_bond_angstrom": 2.002, "share_of_its_oxygens_on_Si": 0.33, "share_of_its_oxygens_on_Hf": 0.58}, "Sc": {"effective_coordination_number": 4.97, "oxygen_bond_angstrom": 2.075, "share_of_its_oxygens_on_Si": 0.3, "share_of_its_oxygens_on_Hf": 0.61}}, "Si_O_Si_bridges": 43, "oxygens_on_one_Si": 10, "O_O_bonds": 0}, "structure_from_the_learned_potentials": {"cell_angstrom": [10.5, 10.5, 29.0], "elements": "Si O Si O O Si Si O Si O O O O Si O Si O O O O Si O Si O O Si Si Si O O O O Si O O Si O O O Si O O O Si O Si O O O O O O O Si Si O O O O O O O Si Si Si O Si O O Si O O O Hf O O O Hf Hf O Hf O O O O O O O O O O Hf O O O Hf O O O Hf O O O O O Hf O O O Hf O Hf O Hf Hf O Hf O O O O O Hf Hf O Hf Hf O O O Hf O Hf Hf O O Hf O O O Hf O Hf Hf Mg Sc Sc Sc O Sc O O O O Mg Mg O O Mg Mg O O O O O Mg O O O Sc Sc", "tags": "000011000110111111111010000111101010110101001101010011001110000000001100122111212212122122211111112122112221221221221211122211112212211221222111111111111111111111111111111", "positions_angstrom": [[4.75, 7.036, 8.504], [2.42, 5.132, 5.758], [0.911, 1.338, 6.023], [9.968, 1.146, 5.254], [7.835, 2.065, 14.289], [7.432, 5.766, 9.179], [4.015, 5.354, 6.135], [6.361, 6.863, 8.714], [9.177, 10.267, 5.687], [10.32, 8.522, 9.572], [9.448, 5.132, 19.539], [8.077, 5.046, 7.856], [0.835, 5.196, 12.205], [3.646, 0.599, 10.388], [6.778, 4.709, 10.23], [9.724, 9.698, 10.47], [2.602, 4.824, 10.367], [2.264, 7.248, 11.585], [4.386, 0.666, 8.954], [2.292, 8.547, 9.261], [1.436, 4.679, 9.238], [4.184, 5.686, 7.744], [3.133, 8.167, 10.577], [8.884, 2.545, 7.968], [4.571, 6.675, 5.347], [6.017, 2.934, 6.11], [1.333, 4.062, 6.351], [6.144, 1.474, 11.421], [10.456, 9.967, 11.887], [6.721, 7.708, 12.141], [3.868, 9.529, 11.15], [9.097, 10.41, 7.327], [10.309, 4.002, 11.583], [2.568, 8.235, 5.366], [2.138, 0.931, 10.368], [8.727, 3.839, 6.995], [8.21, 9.239, 10.752], [6.712, 1.149, 9.897], [7.56, 3.459, 5.906], [8.105, 7.715, 11.314], [10.188, 4.301, 6.358], [6.854, 2.792, 11.917], [1.618, 2.688, 5.517], [0.97, 7.788, 8.719], [0.979, 6.197, 8.876], [7.08, 0.67, 14.195], [4.386, 8.223, 7.443], [0.066, 2.672, 12.36], [6.209, 0.022, 7.362], [9.777, 0.692, 9.769], [0.701, 8.116, 7.185], [10.209, 9.089, 5.166], [0.165, 3.955, 9.98], [2.426, 5.6, 11.806], [6.171, 10.5, 5.732], [0.667, 1.459, 7.622], [8.42, 6.658, 10.121], [3.472, 5.263, 12.923], [4.299, 7.205, 10.03], [5.818, 1.536, 5.271], [7.659, 10.104, 5.157], [1.819, 3.884, 7.873], [4.148, 8.184, 5.821], [5.887, 1.155, 8.472], [1.2, 8.951, 5.88], [4.926, 4.071, 5.718], [9.696, 1.158, 8.213], [5.078, 9.391, 5.231], [9.235, 7.426, 12.517], [7.181, 4.354, 11.778], [1.77, 10.483, 5.892], [5.759, 2.565, 7.681], [1.666, 4.182, 20.252], [4.375, 2.554, 23.419], [0.374, 9.558, 21.831], [8.892, 5.191, 14.704], [0.478, 6.78, 17.836], [2.689, 8.313, 18.652], [7.04, 7.804, 22.316], [6.498, 0.695, 20.065], [4.377, 6.053, 23.418], [3.231, 0.805, 23.841], [0.775, 9.643, 14.918], [5.674, 7.803, 23.789], [9.028, 7.765, 15.07], [0.376, 6.056, 21.83], [5.625, 9.557, 21.832], [2.847, 6.112, 18.755], [0.422, 4.304, 23.786], [8.15, 2.554, 22.027], [8.153, 6.055, 22.026], [7.94, 3.59, 15.592], [6.98, 7.69, 20.09], [2.861, 7.744, 16.719], [4.152, 3.773, 19.344], [0.79, 5.886, 19.686], [6.688, 4.484, 20.173], [8.134, 7.416, 17.566], [8.481, 4.305, 23.838], [7.665, 5.97, 19.0], [5.622, 2.556, 21.832], [3.233, 7.805, 23.84], [6.499, 5.175, 12.983], [5.727, 5.709, 18.188], [0.371, 2.553, 21.828], [9.626, 2.553, 23.415], [3.23, 4.305, 23.843], [1.987, 1.058, 20.197], [5.672, 4.303, 23.788], [9.629, 9.554, 23.419], [6.087, 0.361, 15.428], [9.626, 6.053, 23.416], [0.424, 0.806, 23.788], [2.111, 5.784, 16.763], [1.79, 4.305, 22.315], [2.903, 9.555, 22.028], [7.77, 0.882, 18.126], [5.625, 6.054, 21.831], [1.468, 7.781, 20.22], [1.073, 9.537, 18.171], [3.502, 2.276, 17.329], [8.483, 0.806, 23.843], [4.377, 9.555, 23.417], [7.04, 0.805, 22.317], [8.514, 4.875, 17.251], [5.695, 9.305, 19.702], [4.67, 5.714, 19.854], [9.042, 0.856, 19.619], [2.9, 2.555, 22.03], [2.904, 6.054, 22.029], [2.24, 2.72, 18.873], [5.673, 0.806, 23.79], [1.789, 0.804, 22.314], [9.539, 6.436, 16.478], [1.182, 4.205, 17.745], [8.152, 9.555, 22.035], [1.791, 7.804, 22.314], [3.406, 10.443, 15.716], [8.482, 7.802, 23.842], [0.424, 7.806, 23.787], [7.039, 4.304, 22.314], [3.983, 9.975, 18.608], [4.667, 0.602, 17.014], [0.344, 0.134, 19.619], [0.291, 0.055, 16.647], [4.702, 6.006, 14.34], [4.941, 3.917, 17.209], [9.82, 9.184, 13.737], [6.025, 2.126, 17.858], [7.589, 6.692, 13.859], [6.29, 7.305, 15.083], [3.997, 7.943, 13.825], [8.625, 2.382, 17.071], [8.817, 4.577, 11.892], [5.288, 8.943, 12.723], [0.686, 1.22, 11.432], [6.383, 9.778, 17.789], [6.112, 4.096, 15.64], [5.758, 2.622, 19.868], [9.826, 3.473, 18.186], [6.338, 0.38, 12.67], [0.6, 1.661, 18.159], [0.85, 6.208, 15.261], [8.068, 9.897, 14.223], [4.312, 7.792, 19.883], [10.333, 6.002, 13.635], [3.747, 5.095, 15.922], [4.536, 1.559, 11.357], [8.86, 10.161, 16.939], [2.678, 8.834, 15.051], [7.488, 8.848, 16.202]]}, "structure_after_r2SCAN": {"cell_angstrom": [10.5, 10.5, 29.0], "elements": "Si O Si O O Si Si O Si O O O O Si O Si O O O O Si O Si O O Si Si Si O O O O Si O O Si O O O Si O O O Si O Si O O O O O O O Si Si O O O O O O O Si Si Si O Si O O Si O O O Hf O O O Hf Hf O Hf O O O O O O O O O O Hf O O O Hf O O O Hf O O O O O Hf O O O Hf O Hf O Hf Hf O Hf O O O O O Hf Hf O Hf Hf O O O Hf O Hf Hf O O Hf O O O Hf O Hf Hf Mg Sc Sc Sc O Sc O O O O Mg Mg O O Mg Mg O O O O O Mg O O O Sc Sc", "tags": "000011000110111111111010000111101010110101001101010011001110000000001100122111212212122122211111112122112221221221221211122211112212211221222111111111111111111111111111111", "positions_angstrom": [[4.75, 7.036, 8.504], [2.42, 5.132, 5.758], [0.911, 1.338, 6.023], [9.968, 1.146, 5.254], [7.972, 2.019, 14.2], [7.437, 5.771, 9.168], [4.015, 5.354, 6.135], [6.361, 6.863, 8.714], [9.177, 10.267, 5.687], [10.328, 8.542, 9.551], [9.591, 5.141, 19.416], [8.077, 5.046, 7.856], [0.85, 5.156, 12.161], [3.647, 0.585, 10.378], [6.764, 4.718, 10.204], [9.749, 9.719, 10.455], [2.614, 4.817, 10.326], [2.255, 7.219, 11.57], [4.398, 0.645, 8.949], [2.3, 8.526, 9.261], [1.426, 4.679, 9.229], [4.184, 5.686, 7.744], [3.134, 8.158, 10.589], [8.884, 2.545, 7.968], [4.571, 6.675, 5.347], [6.017, 2.934, 6.11], [1.333, 4.062, 6.351], [6.141, 1.474, 11.402], [10.514, 9.962, 11.853], [6.78, 7.675, 12.076], [3.853, 9.531, 11.143], [9.097, 10.41, 7.327], [10.296, 3.983, 11.556], [2.568, 8.235, 5.366], [2.144, 0.942, 10.33], [8.727, 3.839, 6.995], [8.238, 9.253, 10.722], [6.72, 1.16, 9.881], [7.56, 3.459, 5.906], [8.162, 7.718, 11.26], [10.188, 4.301, 6.358], [6.824, 2.802, 11.902], [1.618, 2.688, 5.517], [0.97, 7.788, 8.719], [0.957, 6.194, 8.865], [7.192, 0.639, 14.109], [4.386, 8.223, 7.443], [0.04, 2.658, 12.342], [6.209, 0.022, 7.362], [9.778, 0.711, 9.765], [0.701, 8.116, 7.185], [10.209, 9.089, 5.166], [0.165, 3.935, 9.958], [2.439, 5.57, 11.774], [6.171, 10.5, 5.732], [0.667, 1.459, 7.622], [8.457, 6.661, 10.063], [3.499, 5.214, 12.865], [4.302, 7.206, 10.03], [5.818, 1.536, 5.271], [7.659, 10.104, 5.157], [1.819, 3.884, 7.873], [4.148, 8.184, 5.821], [5.887, 1.155, 8.472], [1.2, 8.951, 5.88], [4.926, 4.071, 5.718], [9.696, 1.158, 8.213], [5.078, 9.391, 5.231], [9.309, 7.424, 12.431], [7.172, 4.352, 11.742], [1.77, 10.483, 5.892], [5.759, 2.565, 7.681], [1.808, 4.184, 20.12], [4.521, 2.547, 23.292], [0.521, 9.55, 21.703], [8.989, 5.162, 14.6], [0.621, 6.767, 17.719], [2.845, 8.283, 18.51], [7.187, 7.797, 22.189], [6.64, 0.689, 19.935], [4.524, 6.045, 23.291], [3.378, 0.797, 23.714], [0.897, 9.666, 14.827], [5.82, 7.795, 23.661], [9.147, 7.726, 14.971], [0.523, 6.049, 21.703], [5.772, 9.549, 21.705], [2.97, 6.092, 18.635], [0.568, 4.296, 23.658], [8.297, 2.547, 21.9], [8.3, 6.047, 21.898], [8.077, 3.559, 15.514], [7.125, 7.679, 19.964], [3.022, 7.694, 16.586], [4.279, 3.75, 19.221], [0.928, 5.891, 19.579], [6.827, 4.46, 20.042], [8.267, 7.394, 17.46], [8.628, 4.297, 23.711], [7.788, 5.949, 18.905], [5.769, 2.548, 21.705], [3.379, 7.798, 23.713], [6.504, 5.183, 12.943], [5.85, 5.69, 18.077], [0.518, 2.546, 21.7], [9.773, 2.546, 23.288], [3.377, 4.298, 23.716], [2.141, 1.019, 20.067], [5.819, 4.296, 23.661], [9.776, 9.546, 23.292], [6.224, 0.331, 15.352], [9.772, 6.046, 23.288], [0.571, 0.798, 23.66], [2.238, 5.747, 16.644], [1.936, 4.297, 22.187], [3.049, 9.548, 21.901], [7.915, 0.836, 18.021], [5.772, 6.046, 21.704], [1.602, 7.809, 20.079], [1.252, 9.525, 18.001], [3.617, 2.229, 17.234], [8.63, 0.799, 23.716], [4.523, 9.547, 23.29], [7.186, 0.797, 22.19], [8.642, 4.848, 17.15], [5.828, 9.285, 19.596], [4.789, 5.695, 19.744], [9.191, 0.651, 19.497], [3.046, 2.548, 21.902], [3.05, 6.046, 21.901], [2.364, 2.688, 18.781], [5.819, 0.799, 23.662], [1.936, 0.796, 22.186], [9.666, 6.408, 16.397], [1.322, 4.165, 17.601], [8.298, 9.547, 21.907], [1.938, 7.797, 22.187], [3.572, 10.425, 15.563], [8.629, 7.794, 23.715], [0.57, 7.798, 23.659], [7.185, 4.297, 22.187], [4.13, 9.942, 18.484], [4.789, 0.579, 16.908], [0.517, 0.022, 19.517], [0.408, 0.1, 16.553], [4.786, 5.969, 14.241], [5.065, 3.882, 17.112], [9.919, 9.164, 13.7], [6.16, 2.097, 17.729], [7.674, 6.67, 13.79], [6.374, 7.331, 14.971], [4.058, 7.887, 13.717], [8.771, 2.356, 16.992], [8.804, 4.567, 11.826], [5.398, 8.908, 12.74], [0.752, 1.211, 11.481], [6.533, 9.736, 17.689], [6.26, 4.064, 15.552], [5.89, 2.6, 19.746], [9.982, 3.45, 18.082], [6.378, 0.372, 12.619], [0.706, 1.636, 18.086], [0.978, 6.207, 15.152], [8.129, 9.83, 14.068], [4.454, 7.764, 19.758], [10.414, 6.052, 13.573], [3.874, 5.043, 15.819], [4.535, 1.552, 11.342], [8.978, 10.16, 16.753], [2.782, 8.82, 14.961], [7.595, 8.822, 16.114]]}, "run_times": ["melt and quench of 2 cells with the learned potential PET-MAD, 64 runs (171 atoms): 2,186 to 6,576 s each on 4 vCPUs (AMD EPYC, Intel Xeon).", "r²SCAN relaxation, 127 runs (171 atoms): 106 to 808 s each on 16 vCPUs (AMD EPYC, Intel Xeon).", "HSE06 single point, 4 runs (171 atoms): 643 to 748 s each on 16 vCPUs (AMD EPYC)."]}